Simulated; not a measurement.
{"formula": "CoZr6Br15", "space_group": "Im-3m", "property": "band gap under pressure", "method": {"name": "r²SCAN+rVV10, from cells of slightly less and more volume with the shape and atoms relaxed, at 0 K", "program": "dft", "known_error": "In our tests of r²SCAN on nine mostly stiff crystals without moments, the gap's dE/d ln V was on average 1.0 eV from the measured one and its dE/dP 7 meV per GPa, though a soft crystal's error per GPa can be many times that."}, "notes": ["The remaining notes are on the crystal's structure and ground state.", "The gap of a halide in r²SCAN+rVV10 is typically 25 to 35% too narrow, by our tests."], "structure": {"cell": {"a": 10.667}, "sites": [["Co", "2a", 0, 0, 0], ["Zr", "12e", 0.2324, 0, 0], ["Br", "6b", 0, 0.5, 0.5], ["Br", "24h", 0, 0.2506, 0.2506]], "relaxed_in": "r²SCAN+rVV10", "starting_structure": "a guess, made by putting other elements into another crystal's structure, and relaxing or resizing it with learned potentials"}, "values": {"gap_slope_with_pressure_meV_per_GPa": -41.5, "gap_slope_with_log_volume_eV": 1.38, "least_direct_gap_slope_with_log_volume_eV": 1.38, "hydrostatic_bulk_modulus_GPa": 33.3}, "ground_state": {"method": "r²SCAN+rVV10", "program": "dft", "energy_above_hull_meV_per_atom": 0, "band_gap_eV": 1.21, "magnetic_order": "none"}, "notes_on_the_results": {"notes": ["With 2% less and more volume (steps of 0.02 in ln V), and the shape and atoms relaxed, the pressure changes by +0.71 and −0.62 GPa, which is a bulk modulus of 33.3 GPa.", "The r²SCAN+rVV10 gap changes by −28 meV when squeezed and by +27 meV when stretched, so dE/d ln V is 1.38 eV and dE/dP is −41.5 meV per GPa.", "The gap stays direct, so the least direct gap has nearly the same slope."]}, "run_times": {"this_property": ["r²SCAN+rVV10 relaxation in a fixed cell, 3 runs (22 atoms, 4×4×4 k-mesh): from 11 s (1 step) to 22 s (4 steps) on 16 vCPUs (Intel Xeon), summing to 52 s.", "r²SCAN+rVV10 single point with band energies, 3 runs (22 atoms, 3×3×3 k-mesh, bands at 7 k-points): 15 s each on 4 vCPUs (Intel Xeon), summing to 45 s.", "Together these used 17 vCPU-minutes."]}}